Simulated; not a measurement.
{"formula": "RbLiF2", "space_group": "C2/c", "property": "Bader charges", "method": {"name": "r²SCAN, with Bader's analysis of the density", "program": "our DFT code", "known_error": "In our tests on over 100 crystals, our DFT code's and VASP's mean charges of an element differed by 0.01 e in the median, and by about 0.3 e at most, in perchlorates, where our DFT code's match a calculation with all the electrons."}, "notes": ["A Bader charge is not an oxidation state: in a salt it's usually smaller, and in an alloy it also counts how the atoms share the space.", "Our own script averages the atoms' charges, and gives any maximum of the density on a bond between two like atoms of a non-metal or metalloid to those atoms.", "The remaining notes are on the crystal's structure and ground state.", "The gap of a halide in r²SCAN is typically 25 to 35% too narrow, by our tests."], "structure": {"cell": {"a": 5.784, "b": 11.101, "c": 7.797, "beta": 96.1}, "sites": [["Rb", "8f", 0.2322, 0.0909, 0.4319], ["Li", "8f", 0.2429, 0.1982, 0.8608], ["F", "4e", 0, 0.3139, 0.25], ["F", "4e", 0, 0.8862, 0.25], ["F", "8f", 0.2096, 0.3607, 0.9159]], "relaxed_in": "r²SCAN", "starting_structure": "a calculated one from the Materials Project"}, "values": {"mean_charges_e": {"Rb": 0.89, "Li": 0.9, "F": -0.9}, "mean_basin_volumes_Å3": {"Rb": 25.0, "Li": 2.8, "F": 17.2}}, "ground_state": {"method": "r²SCAN", "program": "our DFT code", "energy_above_hull_meV_per_atom": 4, "magnetic_order": "none"}, "run_times": {"this_property": ["Our DFT code, r²SCAN single point with Bader charges (16 atoms, 160 k-points): 7 s on 16 vCPUs (AMD EPYC)."]}}